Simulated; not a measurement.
{"formula": "C8H18MnN16O6", "space_group": "P-1", "property": "effective masses", "method": {"name": "r²SCAN+rVV10 without spin–orbit coupling or phonons, as the bare bands' conductivity masses, averaged over each edge's carriers at 300 K", "program": "The DFT code and BoltzTraP2 26.3.1"}, "notes": ["A carrier's mass is the harmonic mean over directions.", "The distance to the next band is the least at one k-point, among the states within 0.1 eV of the edge.", "A density-of-states mass is that of one band with both spins which would hold as many carriers.", "The moments are held in their order, which a real crystal may have lost at 300 K. Another order, even of nearly the same energy, can halve or double a heavy mass.", "Values are capped at 50 mₑ. A heavier mass is only rough, and the interpolation's noise can make it far too light.", "Coordinates of k are in the reciprocal axes of the conventional cell.", "The remaining notes are on the crystal's structure and ground state.", "Without a U, the gap in r²SCAN+rVV10 of a compound with moments on an open d shell can be several times too narrow.", "r²SCAN+rVV10 can choose the wrong magnetic order, or give one to a crystal that really has none."], "caution": "Some of these results are doubtful; see the notes after them.", "structure": {"cell": {"a": 6.159, "b": 6.675, "c": 12.06, "alpha": 84.2, "beta": 89.96, "gamma": 66.97}, "sites": [["Mn", "1a", 0, 0, 0], ["C", "2i", 0.281, 0.189, 0.6988], ["C", "2i", 0.3907, 0.7367, 0.5571], ["C", "2i", 0.432, 0.2476, 0.5165], ["C", "2i", 0.4625, 0.2058, 0.628], ["O", "2i", 0.0245, 0.7168, 0.9176], ["O", "2i", 0.3525, 0.3903, 0.1187], ["O", "2i", 0.373, 0.8023, 0.045], ["N", "2i", 0.0428, 0.8209, 0.244], ["N", "2i", 0.0642, 0.728, 0.6221], ["N", "2i", 0.0637, 0.2115, 0.6649], ["N", "2i", 0.1032, 0.1384, 0.8425], ["N", "2i", 0.1722, 0.7541, 0.5293], ["N", "2i", 0.2127, 0.6957, 0.7045], ["N", "2i", 0.3082, 0.1434, 0.8098], ["N", "2i", 0.4168, 0.6997, 0.6682], ["H", "2i", 0.0988, 0.7018, 0.8451], ["H", "2i", 0.107, 0.3303, 0.0899], ["H", "2i", 0.0826, 0.7697, 0.4504], ["H", "2i", 0.2673, 0.2718, 0.4738], ["H", "2i", 0.334, 0.5422, 0.0997], ["H", "2i", 0.4083, 0.3531, 0.1972], ["H", "2i", 0.3725, 0.8196, 0.3288], ["H", "2i", 0.4754, 0.8358, 0.0972], ["H", "2i", 0.4707, 0.744, 0.9813]], "relaxed_in": "r²SCAN+rVV10", "starting_structure": "a measured one from the Crystallography Open Database"}, "values": {"electron_mass_mₑ": 12, "electron_masses_by_direction_mₑ": {"at 4° from the normal to the bc plane": 4.8, "at 5° from b": 31, "at 3° from c": "over 50"}, "electron_density_of_states_mass_mₑ": 8.5, "effective_density_of_conduction_states_at_300_K_per_cm3": 6.2e+20, "conduction_bottom_at": "zone-boundary point k = (0.5, 0.5, 0.5)", "distance_to_the_next_conduction_band_of_its_spin_eV": 0.0, "distance_to_the_conduction_bottom_of_the_other_spin_eV": 0.01, "hole_mass_mₑ": "over 50", "hole_masses_by_direction_mₑ": {"at 5° from b": 45, "at 15° from the normal to the bc plane": "over 50", "at 11° from the normal to the ab plane": "over 50"}, "hole_density_of_states_mass_mₑ": 10, "effective_density_of_valence_states_at_300_K_per_cm3": 8.2e+20, "valence_top_at": "zone-boundary point k = (0, 0.5, 0.5)", "distance_to_the_next_valence_band_of_its_spin_eV": 0.15, "distance_to_the_valence_top_of_the_other_spin_eV": 1.39}, "ground_state": {"method": "r²SCAN+rVV10", "program": "dft", "energy_above_hull_meV_per_atom": 234, "magnetic_order": "ferromagnetic", "kind_of_order_is_decided_in_this_method": false}, "notes_on_the_results": {"notes": ["Electrons, whose edge lies at the zone-boundary point k = (0.5, 0.5, 0.5): 4.81 mₑ at 4° from the normal to the bc plane, 31.2 at 5° from b and 130 at 3° from c, with a harmonic mean of 12.1. Their density-of-states mass, that of one band with both spins which would hold as many carriers as all their valleys do, is 8.52 mₑ. At the edge's own wavevector, the next band of its spin lies 0.10 eV higher. Among the states within 0.1 eV of the edge, that vertical distance falls to zero. The other spin's edge lies about 0.01 eV higher.", "Holes, whose edge lies at the zone-boundary point k = (0, 0.5, 0.5): 45.2 mₑ at 5° from b, 84 at 15° from the normal to the bc plane and 240 at 11° from the normal to the ab plane, with a harmonic mean of 78. Their density-of-states mass, that of one band with both spins which would hold as many carriers as all their valleys do, is 10.2 mₑ. At the edge's own wavevector, the next band of its spin lies 0.22 eV lower. Among the states within 0.1 eV of the edge, that vertical distance falls to about 0.15 eV. The other spin's edge lies about 1.39 eV lower.", "The gap of these bands, 1.50 eV, is well under HSE06's, 3.24, so their edges may be other states than the real ones, or have other shapes.", "The remaining notes are on the crystal's structure and ground state.", "Its volume ends 6% smaller than in the measured structure from which it began. The calculation leaves out thermal and zero-point expansion.", "The magnetic order is undecided, since the lowest states are too close to rank with confidence."], "on_the_method": {"known_error": "We have no test on magnets or on crystals of molecules or on bands as narrow as its electrons' and holes', whose masses depend strongly on the functional, and whose real carriers often hop as small polarons."}}, "run_times": {"this_property": ["r²SCAN+rVV10 single point with band energies, 4 runs (49 atoms, 108 k-points, spin-polarised): from 63 s (bands at 62 k-points) to 77 s (bands at 320 k-points) on 16 vCPUs, summing to 4.8 min.", "BoltzTraP2, band interpolation and Boltzmann transport (49 atoms, 6 bands, 208 irreducible k-points): 3 s on 4 vCPUs (AMD EPYC).", "Together these used 78 vCPU-minutes."]}}